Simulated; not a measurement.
{"formula": "Co4Si", "space_group": "I4/m", "property": "plasma frequency and Fermi velocity", "method": {"name": "r²SCAN", "program": "The DFT code and BoltzTraP2 26.3.1", "known_error": "In our tests on 28 metals, its plasma frequencies missed the measured ones by 13% in the median and were mostly too high, most of all in the magnets Fe and FeSn, at 1.7 and 2.6 times the measured."}, "notes": ["BoltzTraP2 interpolated the bands from 537 irreducible k-points. The sums over the Fermi surface are at 300 K, without spin–orbit coupling. The plasma frequency is Drude's, unscreened. All electrons are taken to have one mean free path λ, which isn't calculated. Correlations that make electrons heavier are left out.", "These are the figures of the magnetic order that is given, and can change much with that order.", "The remaining notes are on the crystal's structure and ground state.", "r²SCAN puts the magnetic metals Cr, Fe and Co too low in energy beside many of their compounds, so one that has been made can seem unstable, most of all where that element is among its competing phases.", "r²SCAN can give a metal moments that are too large, or that the real one lacks, and can choose the wrong order."], "caution": "The crystal's structure or ground state is in some doubt; see the notes after the results.", "structure": {"cell": {"a": 5.488, "c": 3.594}, "sites": [["Co", "8h", 0.1972, 0.3969, 0], ["Si", "2a", 0, 0, 0]], "relaxed_in": "r²SCAN", "starting_structure": "a calculated one from the Alexandria database"}, "values": {"plasma_frequency_eV": 6.31, "rms_fermi_velocity_1e5_m_per_s": 4.95, "resistivity_times_mean_free_path_1e-16_ohm_m2": 7.97, "lowest_plasma_frequency_eV": 6.18, "highest_plasma_frequency_eV": 6.57, "resistivity_times_mean_free_path_along_best_axis_1e-16_ohm_m2": 6.51, "resistivity_times_mean_free_path_along_worst_axis_1e-16_ohm_m2": 8.97, "spin_polarisation_of_current_percent": 71}, "ground_state": {"method": "r²SCAN", "program": "dft", "energy_above_hull_meV_per_atom": 84, "magnetic_order": "ferromagnetic"}, "notes_on_the_results": {"notes": ["The plasma frequency is 6.18 eV in the ab plane and 6.57 along c, with a root mean square of 6.31.", "The resistivity times λ is 8.97 × 10⁻¹⁶ Ω m² in the ab plane and 6.51 along c, with a harmonic mean of 7.97.", "The mean plasma frequency is 5.84 eV for the majority spin and 2.39 eV for the minority spin, which add in squares. In these sums the two spins have 0.17 and 0.50 states per eV and atom, with root-mean-square velocities of 9.07 and 2.17 × 10⁵ m/s. With one relaxation time, the current's spin polarisation is 71%, in favour of the majority spin.", "The remaining notes are on the crystal's structure and ground state.", "Another structure of this formula, one from Alexandria in space group P-1, lies 11 meV per atom below the crystal."]}, "run_times": {"this_property": ["r²SCAN single point with band energies, 3 runs (5 atoms, 2,048 k-points, spin-polarised): from 11 s (bands at 181 k-points) to 17 s (bands at 537 k-points) on 16 vCPUs (AMD EPYC), summing to 43 s.", "BoltzTraP2, band interpolation and Boltzmann transport, 2 runs (5 atoms, 11 bands): 29 s (181 irreducible k-points) and 31 s (537 irreducible k-points) on 4 vCPUs (Intel Xeon).", "Together these used 15 vCPU-minutes."]}}